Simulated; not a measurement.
{"formula": "Na3ReF8", "space_group": "I4/mmm", "property": "magnetic ground state among collinear orders", "method": {"name": "r²SCAN", "program": "dft", "known_error": "On insulators without a U in our tests, it told rightly whether a magnet has a net moment or is an antiferromagnet in 124 of 135, missed measured ordered moments by 0.4 μB on average, and gave an order to 9 of 22 that really have none. Its competing phases and elements may have used any of our builds. Put on one zero, their energies agreed within 0.13 meV per atom in nine of ten, but about one magnetic run in fifty ended in another state."}, "notes": ["The moments are spins alone, and a site's is that within a sphere whose radius is about 0.4 of its atom's shortest bond. That holds only a third to three quarters of a 4d or 5d ion's spin.", "The values with spin–orbit coupling rest on a further run, with no atom moved and the spins started along c. All the others leave it out.", "With spin–orbit coupling a gap in r²SCAN is usually too narrow, so it needn't be nearer the real one than the gap without.", "The magnetic orders were compared without spin–orbit coupling, which is strong on Re, and can change which is lowest."], "caution": "Some of these results are doubtful; see the notes after them.", "structure": {"cell": {"a": 5.242, "c": 10.365}, "sites": [["Na", "2a", 0, 0, 0], ["Na", "4d", 0, 0.5, 0.25], ["Re", "2b", 0, 0, 0.5], ["F", "16m", 0.2216, 0.2216, 0.3878]], "relaxed_in": "r²SCAN", "starting_structure": "a calculated one, made by putting other elements into a structure from the Materials Project or the Crystallography Open Database and relaxing it with the learned potential PET-OMat"}, "values": {"magnetic_order": "antiferromagnetic", "kind_of_order_is_decided_in_this_method": true, "net_moment_μB_per_formula_unit": 0.0, "site_moments_μB": {"Re": [1.09, -1.09]}, "with_spin_orbit": {"sizes_of_spin_moments_μB": {"Re": 1.07}}, "without_it_on_the_same_k_points": {"sizes_of_spin_moments_μB": {"Re": 1.09}}, "list_of_orders": [{"order": "the ground state's order (spins opposed in all of the Re–Re pairs at 5.24 Å and half at 6.37 Å)", "energy_meV_per_magnetic_atom": -1.6}, {"order": "spins opposed in half of the Re–Re pairs at 5.24 Å and half at 6.37 Å", "energy_meV_per_magnetic_atom": -0.9}, {"order": "spins opposed in none of the Re–Re pairs at 5.24 Å and all at 6.37 Å", "energy_meV_per_magnetic_atom": 0.0}, {"order": "parallel spins", "energy_meV_per_magnetic_atom": 0}]}, "ground_state": {"method": "r²SCAN", "program": "dft", "energy_above_hull_meV_per_atom": 6}, "notes_on_the_results": {"notes": ["By their coarse meshes of k-points, the list's energies can be several meV off.", "Spins are opposed in all of the Re–Re pairs at 5.24 Å and in half at 6.37 Å. The spins form alternating (110) layers, 3.7 Å apart.", "This is the lowest state found from five collinear starts. The list's distances and energies, per Re, are from rougher runs with fewer k-points, on the structure relaxed from parallel spins. With the full k-points, and relaxed only where that promised a gain, this state lies 1.6 meV per Re below parallel spins. Relaxing this order promised next to no gain, so its structure is the one to which the parallel start relaxed. The list leaves out the state without moments, which lies at +1175.", "Without a U, the gap in r²SCAN of a compound with moments on an open d shell can be several times too narrow."]}}